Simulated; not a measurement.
{"formula": "Ti0.25Sc0.75Au4", "space_group": "I4/m", "property": "random alloy", "of": {"alloy": "Ti1-xScxAu4", "x": 0.75}, "method": {"name": "r²SCAN on a special quasirandom cell of 80 atoms, at 0 K and without the entropy of mixing", "program": "The DFT code, and icet 4.0 for the arrangement", "known_error": "We have no test on such alloys, and in our tests on eight alloys of two metals, the mixing energy missed the measured or fitted one by 17 meV per atom on average, and by 48 in Cu–Au."}, "notes": ["In our tests two codes' mixing energies differed by up to 1.3 meV per atom, which here would be 0.03 eV in the interaction parameter.", "The cell holds only 4 Ti atoms, so it is a rough stand-in for a random alloy.", "The distances are means over each shared site's 12 nearest atoms.", "The formation energy is relative to hcp Sc (ferromagnetic in r²SCAN, unlike the real metal; the moments lower that metal by about 40 meV per Sc atom), ω-Ti (lower in r²SCAN than its usual form) and fcc Au."], "values": {"mixing_energy_meV_per_atom": -3.9, "interaction_parameter_eV_per_shared_site": -0.103, "formation_energy_eV_per_atom": -0.517, "net_spin_moment_μB_per_atom": 0.0, "density_g_per_cm3": 15.82, "volume_Å3_per_atom": 17.5, "volume_above_vegards_law_percent": -0.2, "mean_nearest_neighbour_distances_Å": {"Ti–Au": 2.88, "Sc–Au": 2.91}}, "structure": {"cell": {"a": 6.581, "c": 4.04}, "sites": [[{"Ti": 0.25, "Sc": 0.75}, "2a", 0, 0, 0], ["Au", "8h", 0.2042, 0.3973, 0]], "relaxed_in": "r²SCAN", "starting_structure": "one between the relaxed TiAu4 and ScAu4, both begun in the structure of TiAu4, which is a calculated one from the Materials Project"}, "ground_state": {"method": "r²SCAN", "program": "dft", "energy_above_hull_meV_per_atom": 0}, "notes_on_the_results": {"notes": ["The mixing energy takes the end members on the cell's own k-points, and would be −4.3 meV per atom with them on their usual meshes. In our tests on small cells of metals, the k-points left errors of up to 4 meV per atom in the mixing energy.", "The cell's spins were started in the antiferromagnetic order that was found for TiAu4. No other start was tried, so a lower state may exist, and a real alloy's spins may be disordered. The mixing energy is taken from each end member's own lowest state, which for ScAu4 has no moments.", "The cell ended with next to no moment.", "The structure is the supercell's average, in TiAu4's symmetry, and the atoms lie up to 0.05 Å from its sites. A learned potential took the relaxation's first steps, and DFT finished it."]}, "run_times": {"this_property": ["r²SCAN single point, 9 runs: from 8 s (5 atoms, 96 k-points, spin-polarised) to 33 s (5 atoms, 1,215 k-points, spin-polarised) on 4 vCPUs, summing to 2.5 min.", "r²SCAN single point, 3 runs (10 atoms, spin-polarised): from 12 s (324 k-points, light settings) to 14 s (648 k-points) on 16 vCPUs (AMD EPYC), summing to 40 s.", "r²SCAN relaxation, 3 runs (spin-polarised): from 9 s to 14 s (both of those: 5 atoms, 500 k-points, 5 steps) on 16 vCPUs (Intel Xeon), summing to 33 s.", "r²SCAN single point with band energies (10 atoms, 648 k-points, bands at 189 k-points, spin-polarised): 19 s on 16 vCPUs (AMD EPYC).", "r²SCAN single point with density of states (10 atoms, 128 k-points, 1,024-point k-mesh for the density of states, spin-polarised): 14 s on 16 vCPUs (AMD EPYC).", "r²SCAN+SOC single point with density of states (10 atoms, 128 k-points, 1,024-point k-mesh for the density of states): 2.8 min on 16 vCPUs (AMD EPYC).", "The learned potential PET-MAD, first guess at the structure, which DFT may not use (5 atoms): 11 s on 4 vCPUs (Intel Xeon).", "r²SCAN single point, 5 runs (5 atoms): from 6 s (96 k-points, spin-polarised) to 12 s (500 k-points, spin-polarised, light settings) on 4 vCPUs (AMD EPYC), summing to 43 s.", "r²SCAN single point, 3 runs: from 17 s (10 atoms, 512 k-points, spin-polarised) to 5.1 min (80 atoms, 4×4×4 k-mesh) on 16 vCPUs (Intel Xeon), summing to 5.7 min.", "r²SCAN relaxation (5 atoms, 384 k-points, 5 steps): 11 s on 4 vCPUs (AMD EPYC).", "r²SCAN relaxation, 2 runs (80 atoms, 3×3×3 k-mesh, spin-polarised, 3 steps): 9.8 to 12 min each on 16 vCPUs (AMD EPYC).", "r²SCAN single point with band energies (5 atoms, 500 k-points, bands at 366 k-points): 13 s on 4 vCPUs (AMD EPYC).", "The learned potential PET-OMat, relaxations of the shaken end members, with the choice of their supercell (80 atoms): 24 s on 4 vCPUs (Intel Xeon).", "icet and the learned potential PET-OMat, search for a special quasirandom structure, and its relaxation to start DFT from (80 atoms): 36 s on 4 vCPUs (Intel Xeon).", "Together these used 8.8 vCPU-hours.", "Of these, the runs added for a random alloy's supercell (methods run: r²SCAN, a learned potential) used 8.0 vCPU-hours.", "A calculation may also rest on runs that weren't added for it.", "Its runs, timed or not, include those on its pure end members."]}}